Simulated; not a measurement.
{"formula": "K3(B12H12)Br", "space_group": "R-3m", "property": "band gap", "method": {"name": "HSE06, without phonons or spin–orbit coupling, but for the values that name the coupling", "program": "dft"}, "notes": ["Coordinates of k are in the reciprocal axes of the conventional cell."], "values": {"band_gap_eV": 6.18, "gap_type": "indirect", "valence_top_at": "zone-boundary point k = (0.5, 0, 0.5)", "conduction_bottom_at": "Γ", "least_direct_gap_eV": 6.25, "least_direct_gap_at": "Γ", "band_gap_with_spin_orbit_eV": 6.09}, "structure": {"cell": {"a": 9.975, "c": 11.077}, "sites": [["K", "9d", 0.5, 0, 0.5], ["B", "18h", 0.0591, 0.9409, 0.379], ["B", "18h", 0.0959, 0.9041, 0.5289], ["H", "18h", 0.1006, 0.8994, 0.293], ["H", "18h", 0.1638, 0.8362, 0.5513], ["Br", "3a", 0, 0, 0]], "relaxed_in": "r²SCAN", "starting_structure": "a calculated one from the Materials Project"}, "ground_state": {"method": "r²SCAN", "program": "dft", "energy_above_hull_meV_per_atom": 4, "band_gap_eV": 5.5, "magnetic_order": "none"}, "notes_on_the_results": {"notes": ["The gap with spin–orbit coupling is HSE06's, less the 0.09 eV that the coupling takes from the gap in r²SCAN on this structure."], "on_the_method": {"known_error": "In our tests on 19 halides to which it gave over 6 eV, HSE06 was 2 eV narrower than the measured gap on average."}}, "run_times": {"this_property": ["HSE06 single point with band energies (28 atoms, 3×3×3 k-mesh, bands at 3 k-points): 16 s on 16 vCPUs (AMD EPYC).", "r²SCAN+SOC single point with band energies (28 atoms, 32 k-points, with a search for the band edges over many further k-points): 10 s on 16 vCPUs (AMD EPYC).", "Together these used 6.9 vCPU-minutes.", "Of these, the runs added for a study of the band edges with spin–orbit coupling (methods run: r²SCAN+SOC) used 2.7 vCPU-minutes.", "A calculation may also rest on runs that weren't added for it."]}}